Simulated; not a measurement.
{"formula": "HgMn(SeCN)4", "space_group": "I-4", "property": "a calculation that gave no result", "of": {"calculation": "a fit to the energies of spin orders", "settings": {"transition": "Néel"}}, "method": {"name": "a fit to the energies of spin orders, for the crystal as relaxed in r²SCAN", "program": "The DFT code for the ground state"}, "notes": ["The remaining notes are on the crystal's structure and ground state.", "r²SCAN can choose the wrong magnetic order, or give one to a crystal that really has none."], "caution": "The crystal's structure or ground state is in some doubt; see the notes after the results.", "structure": {"cell": {"a": 11.47, "c": 4.817}, "sites": [["Hg", "2a", 0, 0, 0], ["Mn", "2c", 0, 0.5, 0.25], ["C", "8g", 0.0728, 0.2792, 0.885], ["N", "8g", 0.0448, 0.361, 0.0123], ["Se", "8g", 0.1184, 0.1555, 0.6852]], "relaxed_in": "r²SCAN", "starting_structure": "a measured one from the Crystallography Open Database"}, "ground_state": {"method": "r²SCAN", "program": "dft", "energy_above_hull_meV_per_atom": 329, "magnetic_order": "antiferromagnetic"}, "notes_on_the_results": {"notes": ["The script that sets up and analyses its runs stopped with an error, which tells nothing about the crystal or the program.", "The remaining notes are on the crystal's structure and ground state.", "Its volume ends 5% larger than in the measured structure from which it began, which is beyond the usual error.", "Without a U, the gap in r²SCAN of a compound with moments on an open d shell can be several times too narrow."]}, "run_times": {"this_calculation": ["r²SCAN single point, 4 runs (28 atoms, spin-polarised): from 15 s to 21 s (both of those: 18 k-points) on 16 vCPUs (AMD EPYC), summing to 73 s.", "r²SCAN single point, 2 runs (28 atoms, 16 k-points, spin-polarised): 36 to 47 s each on 4 vCPUs (AMD EPYC).", "UppASD, classical Heisenberg Monte Carlo temperature scan with the model's ground state, unfinished (2 spins and 8 couplings per cell, supercells of some thousands of spins): 28 s on 16 vCPUs (Intel Xeon).", "Together these used 32 vCPU-minutes."]}}